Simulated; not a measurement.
{"formula": "Y2Mg2Ni15", "space_group": "R-3m", "property": "orbital make-up of the electronic states", "method": {"name": "r²SCAN, with Löwdin's projections of the states", "program": "our DFT code", "known_error": "In our tests on 61 crystals, our DFT code and VASP agreed within 0.05 eV on a centre and 1 point on a share nine times in ten, but another choice of orbitals often changes a share by 10 to 60% of itself, and typically moves a centre by 0.1 eV, or by 0.3 for an early metal's d and 0.7 for a metal's p."}, "notes": ["Our DFT code projects the states on free atoms' orbitals, made orthogonal by Löwdin's method, and our own script averages over energy, so counts and shares are approximate.", "A shell's centre is the mean energy of the middle 80% of its filled states, over all its element's atoms, and its marks are the means around their 10% and 90% points. Its count includes its share of the bonds, so a formally empty shell has one too.", "Energies are from the Fermi level, and states are counted down to −12 eV, or −17 for Y 4d. A shell may have gaps between its marks, so its centre is a mean and needn't be a level. Weight in a distant band can pull a mark far out, and the centre too.", "Densities of states are of both spins, and are converged to about 5%, except beside narrow peaks and in dips. Those at the Fermi level are averaged over about 0.1 eV, so beside a steep edge they take in its tail.", "The rest of the states lies in shells that aren't named, such as most elements' outer s, or in no orbital, as between the atoms. Most metals' empty p shells aren't projected on, so their neighbours' counts and shares take in part of that weight.", "The d shell of Y is wide enough to take in part of the neighbours' states, so its weight in the filled states and at the Fermi level can be too high."], "caution": "The crystal's structure or ground state is in some doubt; see the notes after the results.", "structure": {"cell": {"a": 8.308, "c": 12.173}, "sites": [["Y", "6c", 0, 0, 0.3512], ["Mg", "6c", 0, 0, 0.103], ["Ni", "9d", 0.5, 0, 0.5], ["Ni", "18f", 0.3026, 0, 0], ["Ni", "18h", 0.1655, 0.8345, 0.4899]], "relaxed_in": "r²SCAN", "starting_structure": "a calculated one from the Alexandria database"}, "values": {"filled_shells": {"Y 4d": {"electrons_per_atom": 2.3, "centre_eV": -2.8, "lower_mark_eV": -5.0, "upper_mark_eV": -0.9}, "Ni 3d": {"electrons_per_atom": 8.9, "centre_eV": -2.0, "lower_mark_eV": -3.7, "upper_mark_eV": -0.6}}, "states_at_the_fermi_level_per_eV_per_atom": 0.83, "mean_states_per_eV_per_atom_in_ranges_from_the_fermi_level": {"−1.5 to 0 eV": 1.86, "−0.3 to 0 eV": 0.99, "0 to 0.3 eV": 0.81, "0 to 1.5 eV": 0.59}, "shares_at_the_fermi_level_percent": {"Ni 3d": 82, "Y 4d": 4, "the rest": 13}, "states_at_the_fermi_level_per_eV_per_atom_of_its_element": {"Y 4d": 0.33, "Ni 3d": 0.86}}, "ground_state": {"method": "r²SCAN", "program": "our DFT code", "energy_above_hull_meV_per_atom": 50, "magnetic_order": "ferromagnetic"}, "notes_on_the_results": {"notes": ["Within 1.5 eV of the Fermi level the density of states, per eV and atom and averaged over about 0.1 eV, is highest (2.83) at −0.95 eV. Within 1.5 eV of the Fermi level it is lowest (0.39) at +0.80 eV.", "The remaining notes are on the crystal's structure and ground state.", "DFT often gives a metal weak moments that the real one lacks, so this one's may not be real."]}, "run_times": {"this_property": ["Our DFT code, r²SCAN single point with density of states (19 atoms, 6×6×6 k-mesh, 11×11×11 k-mesh for the density of states, spin-polarised): 88 s on 16 vCPUs (AMD EPYC)."]}}